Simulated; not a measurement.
{"formula": "RbNaZnBr4", "space_group": "P2_1/m", "property": "Bader charges", "method": {"name": "r²SCAN+rVV10, with Bader's analysis of the density", "program": "our DFT code", "known_error": "In our tests on over 100 crystals, our DFT code's and VASP's mean charges of an element differed by 0.01 e in the median, and by about 0.3 e at most, in perchlorates, where our DFT code's match a calculation with all the electrons."}, "notes": ["A Bader charge is not an oxidation state: in a salt it's usually smaller, and in an alloy it also counts how the atoms share the space.", "Our own script averages the atoms' charges, and gives any maximum of the density on a bond between two like atoms of a non-metal or metalloid to those atoms.", "The remaining notes are on the crystal's structure and ground state.", "The gap of a halide in r²SCAN+rVV10 is typically 25 to 35% too narrow, by our tests."], "values": {"mean_charges_e": {"Rb": 0.86, "Na": 0.89, "Zn": 1.0, "Br": -0.69}, "mean_basin_volumes_Å3": {"Rb": 28.9, "Na": 10.4, "Zn": 13.2, "Br": 40.8}}, "structure": {"cell": {"a": 6.887, "b": 7.321, "c": 9.049, "beta": 108.11}, "sites": [["Rb", "2e", 0.2406, 0.25, 0.0578], ["Na", "2e", 0.2249, 0.25, 0.556], ["Zn", "2e", 0.7813, 0.25, 0.6764], ["Br", "2e", 0.5531, 0.25, 0.4187], ["Br", "2e", 0.6002, 0.25, 0.8648], ["Br", "4f", 0.0147, -0.005, 0.722]], "relaxed_in": "r²SCAN+rVV10", "starting_structure": "a calculated one from the Alexandria database"}, "ground_state": {"method": "r²SCAN+rVV10", "program": "our DFT code", "energy_above_hull_meV_per_atom": 14, "magnetic_order": "none"}, "run_times": {"this_property": ["Our DFT code, r²SCAN+rVV10 single point with Bader charges (14 atoms, 90 k-points): 16 s on 16 vCPUs (Intel Xeon)."]}}